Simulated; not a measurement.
{"formula": "Sc4CoGa3", "space_group": "P4/mmm", "property": "magnetic ground state among collinear orders", "method": {"name": "r²SCAN", "program": "dft", "known_error": "On metals of V to Ni other than oxides and halides in our tests, it told rightly whether a magnet has a net moment or is an antiferromagnet in 82 of 96, made strong magnets' net moments 14% too large on average, and gave moments to 13 of 22 that have no magnetic order. Its competing phases and elements may have used any of our builds. Put on one zero, their energies agreed within 0.13 meV per atom in nine of ten, but about one magnetic run in fifty ended in another state."}, "notes": ["The moments are spins alone, and a site's is that within a sphere whose radius is about 0.4 of its atom's shortest bond.", "A label such as Sc1 counts that element's sites, in the structure's order.", "r²SCAN puts the magnetic metals Cr, Fe and Co too low in energy beside many of their compounds, so one that has been made can seem unstable, most of all where that element is among its competing phases.", "Plain r²SCAN's moments in the antiferromagnetic metals that we tested were about right where the measured ones are large, but 1 to 2 μB too high where those are about 2 μB or less. Plain r²SCAN also gives moments, small or large, to many metals that have no magnetic order."], "caution": "Some of these results are doubtful; see the notes after them.", "values": {"magnetic_order": "antiferromagnetic", "kind_of_order_is_decided_in_this_method": false, "net_moment_μB_per_formula_unit": 0.0, "site_moments_μB": {"Sc1": [0.14, -0.14], "Sc2": [0.06, -0.06], "Co": [1.5, -1.5]}, "list_of_orders": [{"order": "the ground state's order (spins opposed in none of the Co–Co pairs at 3.24 Å and all at 13.69 Å)", "energy_meV_per_magnetic_atom": -6.0}, {"order": "spins opposed in none of the Co–Co pairs at 3.24 Å and half at 13.69 Å", "energy_meV_per_magnetic_atom": -1.3}, {"order": "parallel spins", "energy_meV_per_magnetic_atom": 0}, {"order": "spins opposed in 1/4 of the Co–Co pairs at 3.24 Å and none at 13.69 Å", "energy_meV_per_magnetic_atom": 83}, {"order": "spins opposed in all of the Co–Co pairs at 3.24 Å and none at 13.69 Å", "energy_meV_per_magnetic_atom": 180}]}, "structure": {"cell": {"a": 3.238, "c": 13.692}, "sites": [["Sc", "2g", 0, 0, 0.1105], ["Sc", "2g", 0, 0, 0.3687], ["Co", "1c", 0.5, 0.5, 0], ["Ga", "1d", 0.5, 0.5, 0.5], ["Ga", "2h", 0.5, 0.5, 0.2385]], "relaxed_in": "r²SCAN", "starting_structure": "a calculated one from the Alexandria database"}, "ground_state": {"method": "r²SCAN", "program": "dft", "energy_above_hull_meV_per_atom": 19}, "notes_on_the_results": {"notes": ["By their coarse meshes of k-points, the list's energies can be several meV off.", "The magnetic order is undecided, since the lowest states are too close to rank with confidence. One of them has a net moment of 0.7 μB per formula unit, and the values are for another. Spins are parallel out to 13.35 Å, and opposed in all of the Co–Co pairs at 13.69 Å and in none at 13.74 Å. The spins form alternating (001) layers, 13.7 Å apart.", "This is the lowest state found from ten collinear starts. The list's distances and energies, per Co, are from rougher runs with fewer k-points, on the structure relaxed from parallel spins. With the full k-points, and relaxed only where that promised a gain, this state lies 2.5 meV per Co below parallel spins. Relaxing this order promised next to no gain, so its structure is the one to which the parallel start relaxed. The list leaves out further states, from +109 up."]}}